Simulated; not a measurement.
{"formula": "BaUPO2", "space_group": "Cmcm", "property": "effective masses", "method": {"name": "r²SCAN without spin–orbit coupling or phonons, as the bare bands' conductivity masses, averaged over each edge's carriers at 300 K", "program": "The DFT code and BoltzTraP2 26.3.1", "known_error": "We have no test on magnets or on bands as narrow as its holes', whose masses depend strongly on the functional, and whose real carriers often hop as small polarons."}, "notes": ["A carrier's mass is the harmonic mean over directions.", "The distance to the next band is the least at one k-point, among the states within 0.1 eV of the edge.", "The moments are held in their order, which a real crystal may have lost at 300 K. Another order, even of nearly the same energy, can halve or double a heavy mass.", "Values are capped at 50 mₑ. A heavier mass is only rough, and the interpolation's noise can make it far too light.", "In reality an actinide's 5f bands are much changed by spin–orbit coupling and by correlation, which are left out, so the figures for any edge that is made of them are only a rough guide.", "The remaining notes are on the crystal's structure and ground state.", "A partly filled 5f shell has several states in r²SCAN, and a calculation can end in one that is up to 0.1 eV per atom above the lowest, with another gap and another ranking of the magnetic orders.", "The ground state's moments on uranium are the spins alone, without the orbital moments that spin–orbit coupling brings. The real moments on uranium, and their order, may be quite different, or they may vanish.", "r²SCAN puts the filled 5f levels of uranium too high and the empty ones too low, so the real gap may be much wider than r²SCAN's, as it was by 1.5 to 2 eV in our tests of three dioxides.", "The ground state's two gaps alone don't show whether spin–orbit coupling has inverted the bands.", "With spin–orbit coupling a gap in r²SCAN is usually too narrow, unless the bands are inverted, so it needn't be nearer the real one than the gap without.", "r²SCAN can choose the wrong magnetic order, or give one to a crystal that really has none."], "caution": "Some of these results are doubtful; see the notes after them.", "structure": {"cell": {"a": 4.095, "b": 12.618, "c": 8.055}, "sites": [["Ba", "4c", 0, 0.2695, 0.25], ["U", "4a", 0, 0, 0], ["P", "4c", 0, 0.5387, 0.25], ["O", "8f", 0, 0.1487, 0.5517]], "relaxed_in": "r²SCAN", "starting_structure": "a guess, made by putting other elements into another crystal's structure, and relaxing or resizing it with learned potentials"}, "values": {"electron_mass_mₑ": 1.6, "electron_masses_by_direction_mₑ": {"along a": 0.97, "along c": 1.2, "along b": 43}, "electron_density_of_states_mass_mₑ": 2.6, "effective_density_of_conduction_states_at_300_K_per_cm3": 1e+20, "distance_to_the_next_conduction_band_of_its_spin_eV": 0.31, "hole_mass_mₑ": 24, "hole_masses_by_direction_mₑ": {"along c": 8.1, "along a": "over 50", "along b": "over 50"}, "hole_density_of_states_mass_mₑ": 18, "effective_density_of_valence_states_at_300_K_per_cm3": 2e+21, "distance_to_the_next_valence_band_of_its_spin_eV": 0.0}, "ground_state": {"method": "r²SCAN", "program": "dft", "energy_above_hull_meV_per_atom": 0, "magnetic_order": "antiferromagnetic"}, "notes_on_the_results": {"notes": ["Holes: 8.09 mₑ along c, 630 along a and 2400 along b, with a harmonic mean of 23.9. Their density-of-states mass, with all bands and valleys, is 18.4 mₑ. At the edge's own wavevector, the next band of its spin lies 0.15 eV lower. Among the states within 0.1 eV of the edge, that vertical distance falls to zero.", "The gap of these bands, 0.40 eV, is well under HSE06's, 1.32, so their edges may be other states than the real ones, or have other shapes.", "The magnetic cell is twice as large as the crystal's primitive cell. That folds the bands, so the next band can be the same one, brought from another wavevector.", "The remaining notes are on the crystal's structure and ground state.", "Against the structure on which the magnetic orders were first compared, the lowest one's relaxation strains the crystal by up to 1.5% and shifts atoms by up to 0.05 Å."]}, "run_times": {"this_property": ["r²SCAN single point with band energies, 5 runs (20 atoms, 240 k-points, spin-polarised): from 41 s (bands at 214 k-points) to 4.6 min (bands at 320 k-points) on 16 vCPUs, summing to 11 min.", "BoltzTraP2, band interpolation and Boltzmann transport (20 atoms, 10 bands, 512 irreducible k-points): 10 s on 4 vCPUs (Intel Xeon).", "Together these used 2.9 vCPU-hours."]}}